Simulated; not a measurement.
{"molecule": "Ru(chd)(CO)", "what": "How carbonyl(1,3-cyclohexadiene)ruthenium ionises, takes up an electron and breaks into ions, in the gas", "formula": "C7H8ORu", "ligands": {"chd": "1,3-cyclohexadiene", "CO": "carbonyl"}, "about": "Each species is calculated as one molecule in vacuum, in its lowest form found. Molecules are chosen to fill series, and some have never been made.", "series": ["The ions of Ru(CO)L (L neutral), in the gas", "The ions of Ru(chd)L (L neutral), in the gas", "The ions of Ru(chd)(CO)ₙ, in the gas", "Ions by the loss of L from Ru(CO)L (L neutral), in the gas", "Ions by the loss of chd from Ru(chd)L (L neutral), in the gas", "Ions by the loss of chd from Ru(chd)(CO)ₙ, in the gas", "Ions by the loss of CO from Ru(CO)L (L neutral), in the gas", "Ions by the loss of L from Ru(chd)L (L neutral), in the gas", "Ions by the loss of CO from Ru(chd)(CO)ₙ, in the gas"], "method": {"program": "PySCF 2.15.1, with density fitting. Our own code converges most of its orbitals, by direct minimisation, moves the atoms, and does some of its sums in a faster order.", "structures": "Relaxed in ωB97X-D3(BJ) and def2-TZVP (def2-SVP on C and H past 12 atoms), with core potentials beyond Kr, and with diffuse s and p functions for an anion. Differences of its forces gave the harmonic vibrations. Hirshfeld's charges and spins rest on spherical, spin-restricted Hartree–Fock atoms in their ground configurations, with fractional fillings.", "search": "A neutral's shapes, conformers and spins were searched with the learned potential OrbMol-v2, and then with DFT. Each ion was relaxed in its likely spins, first in def2-SVP, from the neutral's structure, from forms that the potential proposed and, with up to 8 atoms, from stretched and bent ones. It's the lowest form that any start reached, even if its bonds changed. Other isomers weren't searched for, and may lie lower.", "energies": "Differences of single points on those structures, with all electrons and scalar relativity (X2C), in x2c-TZVPPall with diffuse s, p and d functions (on H, x2c-TZVPall with a diffuse s). Each electronic state is the lowest found in ωB97X-D3(BJ), and the other methods start from it. Open shells are unrestricted, and so is a singlet where that was found to lower it. The main method is ωB97M-V, whose VV10 term is added after convergence, and B2GP-PLYP is a double hybrid. Each species has the spin that is lowest in ωB97M-V, unless all three other functionals put another lower. PBE0, and r²SCAN more so, tend to spread a hole or an extra electron too widely, which makes such ions too stable. An anion counts only if it holds its electron, in ωB97M-V and at its own structure, since the energy of one that doesn't depends on the basis.", "shared_terms": "Every method's value includes the same spin–orbit shift, from two-component X2C with Boettger's screening, in a split-valence basis, with 30% exact and 70% non-collinear Slater exchange, whose spin part is scaled where a transition metal's spin would otherwise change. In tests that scaling itself lowered a state by up to 0.14 eV (2% of an ionisation energy), and which states had it isn't recorded. The shift can also miss much of a degenerate level's lowering, which matters most in small radicals of heavy metals. Adiabatic values and thresholds are for 0 K, with the same unscaled zero-point energies. Vertical ones have none. An affinity is positive where the anion lies below the neutral.", "neutrals_whose_search_was_refined_in_PBE0-D3(BJ)_in_dft": ["chd", "Ru(chd)", "CO"]}, "checks_against_measurements": ["On 24 measured vertical ionisation energies of transition metals' compounds (d⁰ and d¹⁰ halides and oxides, metallocenes and two carbonyls), ωB97M-V is off by a mean of 0.22 eV (2.3%), which passes the limit of 5% that was set beforehand, as do its trends. It had no case like this one, so this counts as unchecked.", "On 23 measured adiabatic ionisation energies of transition metals' compounds (small oxides, carbonyls, Cp compounds and three monofluorides), ωB97M-V is off by a mean of 0.22 eV (2.9%), which passes the limit of 5% that was set beforehand, as do its trends. It had no case like this one, so this counts as unchecked.", "On 36 measured adiabatic electron affinities of transition metals' compounds (mostly oxides and carbonyls, with only two halides), ωB97M-V is off by a mean of 0.20 eV (9.8%), which passes the limit of 12% that was set beforehand, as do its trends. It had no case like this one, so this counts as unchecked.", "On 14 measured vertical detachment energies (two thirds of them of metal halides' closed-shell anions), ωB97M-V is off by a mean of 0.13 eV (2.7%), but that is too few to judge. It gave no value for 1 more. Its mean signed error is -2.0%, and its largest is 0.22 eV. Its differences between related molecules are 17% off, and 5 of the 5 that are clearly not zero have the right sign. The other methods' mean errors are PBE0-D3(BJ) 11.1% on 14, r²SCAN-D4 15.0% on 14, B2GP-PLYP-D3(BJ) 5.4% on 14, CCSD(T) 1.2% on 14.", "On 16 measured thresholds of dissociative ionisation (of halomethanes, three hydrides and three carbonyls), ωB97M-V is off by a mean of 0.25 eV (2.1%), which passes the limit of 3% that was set beforehand, as do its trends. It had no case like this one, so this counts as unchecked.", "Vertical affinities and the other thresholds have no check of their own."], "check_of_the_search": "120 of these molecules, of up to 25 atoms, were drawn at random and calculated again from other starts, with twice the search. Of 63 main-group ones, 59 kept their ionisation energies and adiabatic affinity within 0.05 eV (about 0.5% of an ionisation energy), and in 1 a value changed by over 0.2 eV or only one search found the ion. Of 57 with a transition metal, 54 kept their ionisation energies and adiabatic affinity within 0.05 eV (about 0.5% of an ionisation energy), and in none a value changed by over 0.2 eV or only one search found the ion.", "check_in_a_second_code": "Psi4 1.11 repeated ωB97M-V's single points for 56 small molecules drawn at random, from its own first guess and with no search for the electronic state. Of 99 adiabatic ionisation energies and affinities, 88 agree within 0.02 eV (about 0.2% of an ionisation energy, or 1% of an affinity), and 9 differ by over 0.1 eV. In 8 of those Psi4's total energies are the higher, as they would be if it stopped in a higher state. The median difference is 0.3 meV. ", "doubts": ["Some of these results are doubtful; see the notes after them."], "ionisation": {"vertical_ionisation_energy": {"eV": {"ωB97M-V": 7.34, "PBE0-D3(BJ)": 7.32, "r²SCAN-D4": 7.33, "B2GP-PLYP-D3(BJ)": 7.51}, "agreement": "They agree on its sign, and span 0.19 eV (3% of ωB97M-V's).", "of_which_eV": {"spin–orbit": -0.01}}, "adiabatic_ionisation_energy": {"eV": {"ωB97M-V": 6.58, "PBE0-D3(BJ)": 6.67, "r²SCAN-D4": 6.75, "B2GP-PLYP-D3(BJ)": 6.95}, "agreement": "They agree on its sign, and span 0.37 eV (6% of ωB97M-V's).", "of_which_eV": {"zero-point": 0.0, "spin–orbit": 0.0}}, "the_ion's_relaxation_from_the_neutral's_structure_in_ωB97M-V_eV": -0.77, "the_orbital_that_is_emptied_in_ωB97M-V": {"percent_on": {"Ru 4d": 91, "C 2p": 4}, "rms_radius_Å": 1.2, "without_that_electron_it_is_a": "doublet"}}, "attachment": {"vertical_electron_affinity": {"eV": {"ωB97M-V": 0.46, "PBE0-D3(BJ)": 0.55, "r²SCAN-D4": 0.59, "B2GP-PLYP-D3(BJ)": 0.57}, "agreement": "They agree on its sign, and span 0.13 eV (28% of ωB97M-V's).", "of_which_eV": {"spin–orbit": 0.0}}, "adiabatic_electron_affinity": {"eV": {"ωB97M-V": 0.72, "PBE0-D3(BJ)": 0.8, "r²SCAN-D4": 0.88, "B2GP-PLYP-D3(BJ)": 0.81}, "agreement": "They agree on its sign, and span 0.16 eV (22% of ωB97M-V's).", "of_which_eV": {"zero-point": 0.09, "spin–orbit": 0.0}}, "anion's_vertical_detachment_energy": {"eV": {"ωB97M-V": 0.86, "PBE0-D3(BJ)": 0.92, "r²SCAN-D4": 0.94, "B2GP-PLYP-D3(BJ)": 0.91}, "agreement": "They agree on its sign, and span 0.08 eV (9% of ωB97M-V's).", "of_which_eV": {"spin–orbit": -0.01}}, "the_ion's_relaxation_from_the_neutral's_structure_in_ωB97M-V_eV": -0.16, "the_extra_electron's_orbital_in_the_relaxed_anion_in_ωB97M-V": {"percent_on": {"Ru 4d": 48, "C 2p": 38, "O 2p": 5, "beyond the free atoms' filled and partly filled shells": 7}, "rms_radius_Å": 2.0, "without_that_electron_it_is_a": "singlet"}}, "breaking": {"a_threshold_is": "The least energy that an electron has to bring, for two parts at rest in their lowest forms. An ion can appear later than that, since no barrier or rate of breaking is calculated, and attachment happens only at the molecule's resonances, which aren't calculated either. A negative threshold means that the step gives out energy. To break a bond into neutrals or an ion pair, an electron usually has to excite the molecule first, which can take several eV more than the energy given. Only the breaks that are listed were calculated, and another, such as one within a ligand or the loss of H2 or HX, may need less.", "breaks": [{"parts": [{"species": "Ru(CO)", "name": "carbonylruthenium", "spins": {"Ru(CO)": "triplet", "Ru(CO)⁺": "quartet", "Ru(CO)⁻": "doublet"}, "in_ωB97M-V_eV": {"adiabatic ionisation energy": 7.4, "adiabatic electron affinity": 0.92}}, {"species": "chd", "name": "1,3-cyclohexadiene", "spins": {"chd": "singlet", "chd⁺": "doublet"}, "in_ωB97M-V_eV": {"adiabatic ionisation energy": 7.93}, "notes": ["No form of chd⁻ was found that holds its electron and lies less than 1 eV above chd, in ωB97X-D3(BJ) and without zero-point energy."]}], "thresholds": [{"bond dissociation energy at 0 K": "Ru(chd)(CO) → Ru(CO) + chd", "eV": {"ωB97M-V": 2.47, "PBE0-D3(BJ)": 2.6, "r²SCAN-D4": 2.72, "B2GP-PLYP-D3(BJ)": 2.97}, "agreement": "They agree on its sign, and span 0.50 eV (20% of ωB97M-V's).", "of_which_eV": {"zero-point": -0.09, "spin–orbit": -0.03}}, {"dissociative ionisation": "e⁻ + Ru(chd)(CO) → Ru(CO)⁺ + chd + 2 e⁻", "eV": {"ωB97M-V": 9.87, "PBE0-D3(BJ)": 10.18, "r²SCAN-D4": 10.51, "B2GP-PLYP-D3(BJ)": 10.65}, "agreement": "They agree on its sign, and span 0.78 eV (8% of ωB97M-V's).", "of_which_eV": {"zero-point": -0.09, "spin–orbit": -0.01}, "dissociation_energy_of_Ru(chd)(CO)⁺_into_these_in_ωB97M-V_eV": 3.28}, {"dissociative ionisation": "e⁻ + Ru(chd)(CO) → Ru(CO) + chd⁺ + 2 e⁻", "eV": {"ωB97M-V": 10.4, "PBE0-D3(BJ)": 10.4, "r²SCAN-D4": 10.43, "B2GP-PLYP-D3(BJ)": 10.97}, "agreement": "They agree on its sign, and span 0.57 eV (5% of ωB97M-V's).", "of_which_eV": {"zero-point": -0.12, "spin–orbit": -0.03}, "dissociation_energy_of_Ru(chd)(CO)⁺_into_these_in_ωB97M-V_eV": 3.81}, {"dissociative attachment": "e⁻ + Ru(chd)(CO) → Ru(CO)⁻ + chd", "eV": {"ωB97M-V": 1.55, "PBE0-D3(BJ)": 1.56, "r²SCAN-D4": 1.52, "B2GP-PLYP-D3(BJ)": 1.9}, "agreement": "They agree on its sign, and span 0.38 eV (25% of ωB97M-V's).", "of_which_eV": {"zero-point": -0.09, "spin–orbit": -0.03}, "dissociation_energy_of_Ru(chd)(CO)⁻_into_these_in_ωB97M-V_eV": 2.27}, {"ion pair": "e⁻ + Ru(chd)(CO) → Ru(CO)⁻ + chd⁺ + e⁻", "eV": {"ωB97M-V": 9.48, "PBE0-D3(BJ)": 9.36, "r²SCAN-D4": 9.23, "B2GP-PLYP-D3(BJ)": 9.9}, "agreement": "They agree on its sign, and span 0.67 eV (7% of ωB97M-V's).", "of_which_eV": {"zero-point": -0.12, "spin–orbit": -0.03}}]}, {"parts": [{"species": "Ru(chd)", "name": "(1,3-cyclohexadiene)ruthenium", "spins": {"Ru(chd)": "singlet", "Ru(chd)⁺": "doublet", "Ru(chd)⁻": "doublet"}, "in_ωB97M-V_eV": {"adiabatic ionisation energy": 6.06, "adiabatic electron affinity": 0.28}}, {"species": "CO", "name": "carbon monoxide", "spins": {"CO": "singlet", "CO⁺": "doublet"}, "in_ωB97M-V_eV": {"adiabatic ionisation energy": 14.21}, "notes": ["No form of CO⁻ was found that holds its electron and lies less than 1 eV above CO, in ωB97X-D3(BJ) and without zero-point energy."]}], "thresholds": [{"bond dissociation energy at 0 K": "Ru(chd)(CO) → Ru(chd) + CO", "eV": {"ωB97M-V": 2.11, "PBE0-D3(BJ)": 2.47, "r²SCAN-D4": 2.69, "B2GP-PLYP-D3(BJ)": 2.52}, "agreement": "They agree on its sign, and span 0.58 eV (27% of ωB97M-V's).", "of_which_eV": {"zero-point": -0.11, "spin–orbit": 0.0}}, {"dissociative ionisation": "e⁻ + Ru(chd)(CO) → Ru(chd)⁺ + CO + 2 e⁻", "eV": {"ωB97M-V": 8.17, "PBE0-D3(BJ)": 8.5, "r²SCAN-D4": 8.73, "B2GP-PLYP-D3(BJ)": 8.73}, "agreement": "They agree on its sign, and span 0.56 eV (7% of ωB97M-V's).", "of_which_eV": {"zero-point": -0.08, "spin–orbit": 0.0}, "dissociation_energy_of_Ru(chd)(CO)⁺_into_these_in_ωB97M-V_eV": 1.59}, {"dissociative ionisation": "e⁻ + Ru(chd)(CO) → Ru(chd) + CO⁺ + 2 e⁻", "eV": {"ωB97M-V": 16.32, "PBE0-D3(BJ)": 16.45, "r²SCAN-D4": 16.52, "B2GP-PLYP-D3(BJ)": 16.54}, "agreement": "They agree on its sign, and span 0.22 eV (1% of ωB97M-V's).", "of_which_eV": {"zero-point": -0.11, "spin–orbit": 0.0}, "dissociation_energy_of_Ru(chd)(CO)⁺_into_these_in_ωB97M-V_eV": 9.74}, {"dissociative attachment": "e⁻ + Ru(chd)(CO) → Ru(chd)⁻ + CO", "eV": {"ωB97M-V": 1.83, "PBE0-D3(BJ)": 2.06, "r²SCAN-D4": 2.18, "B2GP-PLYP-D3(BJ)": 2.14}, "agreement": "They agree on its sign, and span 0.35 eV (19% of ωB97M-V's).", "of_which_eV": {"zero-point": -0.15, "spin–orbit": 0.0}, "dissociation_energy_of_Ru(chd)(CO)⁻_into_these_in_ωB97M-V_eV": 2.55}, {"ion pair": "e⁻ + Ru(chd)(CO) → Ru(chd)⁻ + CO⁺ + e⁻", "eV": {"ωB97M-V": 16.05, "PBE0-D3(BJ)": 16.04, "r²SCAN-D4": 16.02, "B2GP-PLYP-D3(BJ)": 16.16}, "agreement": "They agree on its sign, and span 0.14 eV (1% of ωB97M-V's).", "of_which_eV": {"zero-point": -0.15, "spin–orbit": 0.0}}]}], "notes": ["In ωB97M-V the lowest dissociative ionisation here is e⁻ + Ru(chd)(CO) → Ru(chd)⁺ + CO + 2 e⁻, at 8.17 eV. It's the lowest in the other methods too.", "In ωB97M-V the lowest dissociative attachment here is e⁻ + Ru(chd)(CO) → Ru(CO)⁻ + chd, at 1.55 eV. It's the lowest in the other methods too."]}, "structures": [{"species": "Ru(chd)(CO)", "spin": "singlet", "spins_relaxed": ["singlet", "triplet"], "starts_relaxed": {"by the learned potential": 30, "by DFT": 5}, "in_ωB97X-D3(BJ)": {"parts": [{"part": "Ru", "count": 1, "Hirshfeld_charge_e": 0.31}, {"part": "chd", "count": 1, "distances_Å": {"Ru–C": [2.067, 2.067, 2.152, 2.152]}, "Hirshfeld_charge_e": -0.16}, {"part": "CO", "count": 1, "distances_Å": {"Ru–C": 1.873}, "Hirshfeld_charge_e": -0.15}], "angles_degrees": {"C–Ru–chd": [124]}, "zero_point_energy_eV": 3.659, "atoms_Å": "Ru 0.000 0.000 0.000; C 0.742 2.853 0.132; C -0.074 2.589 1.414; C -0.047 1.100 1.749; C 1.234 0.413 1.714; C 1.976 0.654 0.547; C 1.317 1.543 -0.397; H 1.558 3.575 0.316; H 0.103 3.296 -0.647; H 0.316 3.173 2.267; H -1.121 2.899 1.276; H -0.732 0.797 2.553; H 1.533 -0.349 2.441; H 2.885 0.089 0.315; H 1.777 1.611 -1.392; C -1.522 0.724 -0.818; O -2.374 1.390 -1.219"}}, {"species": "Ru(chd)(CO)⁺", "spin": "doublet", "⟨S²⟩_in_ωB97M-V": 0.76, "spins_relaxed": ["doublet", "quartet"], "starts_relaxed": {"by the learned potential": 28, "by DFT": 4}, "in_ωB97X-D3(BJ)": {"parts": [{"part": "Ru", "count": 1, "Hirshfeld_charge_e": 0.51, "Hirshfeld_spin": 0.99}, {"part": "chd", "count": 1, "distances_Å": {"Ru–C": [2.087, 2.119, 2.226, 2.279]}, "Hirshfeld_charge_e": 0.41, "Hirshfeld_spin": 0.01}, {"part": "CO", "count": 1, "distances_Å": {"Ru–C": 1.945}, "Hirshfeld_charge_e": 0.08, "Hirshfeld_spin": 0.0}], "angles_degrees": {"C–Ru–chd": [132]}, "zero_point_energy_eV": 3.664, "atoms_Å": "Ru 0.000 0.000 0.000; C 2.391 1.096 -0.652; C 1.947 0.623 -2.044; C 0.832 -0.400 -1.908; C 1.004 -1.508 -1.037; C 1.818 -1.276 0.137; C 2.244 0.018 0.398; H 3.429 1.468 -0.653; H 1.789 1.978 -0.334; H 2.783 0.150 -2.585; H 1.614 1.475 -2.652; H 0.161 -0.531 -2.763; H 0.519 -2.474 -1.200; H 1.901 -2.052 0.904; H 2.651 0.232 1.393; C -1.740 0.313 -0.811; O -2.720 0.464 -1.355"}}, {"species": "Ru(chd)(CO)⁻", "spin": "doublet", "⟨S²⟩_in_ωB97M-V": 0.76, "spins_relaxed": ["doublet", "quartet"], "starts_relaxed": {"by the learned potential": 24, "by DFT": 4}, "in_ωB97X-D3(BJ)": {"parts": [{"part": "Ru", "count": 1, "Hirshfeld_charge_e": 0.11, "Hirshfeld_spin": 0.74}, {"part": "chd", "count": 1, "distances_Å": {"Ru–C": [2.138, 2.138, 2.172, 2.172]}, "Hirshfeld_charge_e": -0.69, "Hirshfeld_spin": 0.11}, {"part": "CO", "count": 1, "distances_Å": {"Ru–C": 1.832}, "Hirshfeld_charge_e": -0.41, "Hirshfeld_spin": 0.15}], "angles_degrees": {"C–Ru–chd": [132]}, "zero_point_energy_eV": 3.568, "atoms_Å": "Ru 0.000 0.000 0.000; C 0.861 2.823 0.153; C 0.049 2.575 1.449; C 0.043 1.097 1.835; C 1.276 0.355 1.722; C 2.025 0.583 0.529; C 1.446 1.523 -0.401; H 1.671 3.557 0.350; H 0.215 3.272 -0.619; H 0.465 3.189 2.277; H -0.994 2.905 1.311; H -0.588 0.859 2.704; H 1.556 -0.442 2.421; H 2.898 -0.034 0.283; H 1.965 1.635 -1.364; C -1.527 0.537 -0.858; O -2.476 1.028 -1.363"}}], "notes_on_the_results": {"doubts": ["ωB97M-V lies 0.36 eV outside the other functionals' range for Ru(chd)(CO) → Ru(chd) + CO (and over 0.3 eV for 2 more thresholds), so the main value is unsure. In smaller compounds of transition metals where it did so, CCSD(T) usually lay towards the others.", "In the reference determinant of B2GP-PLYP-D3(BJ), Ru(CO)⁻ is a mixture of spins (⟨S²⟩ is 1.43, against 0.75 for a pure doublet), which makes B2GP-PLYP-D3(BJ) less sure."]}, "run_times": ["search over shapes, conformers and spins, with the learned potential OrbMol-v2, 2 runs (3 to 17 atoms): 12 to 46 s each on 4 vCPUs (AMD EPYC).", "ωB97X-D3(BJ) relaxations of a neutral species, with its vibrations, and its single points in four functionals and with spin–orbit coupling, and its ions at that structure, its Hartree–Fock orbitals and its dipole in small fields, in PySCF, 2 runs (15 to 17 atoms): 865 to 2,282 s each on 8 vCPUs (AMD EPYC).", "search over the ions' shapes, conformers and spins, with the learned potential OrbMol-v2, 4 runs (3 to 17 atoms): 22 to 90 s each on 4 vCPUs (AMD EPYC, Intel Xeon).", "ωB97X-D3(BJ) relaxations of a cation, with its vibrations, and its single points in four functionals and with spin–orbit coupling, in PySCF, 2 runs (15 to 17 atoms): 608 to 1,916 s each on 8 vCPUs (AMD EPYC).", "ωB97X-D3(BJ) relaxations of an anion, with its vibrations, and its single points in four functionals and with spin–orbit coupling, in PySCF, 2 runs (15 to 17 atoms): 1,069 to 2,498 s each on 8 vCPUs (AMD EPYC, Intel Xeon).", "ωB97X-D3(BJ) relaxations of a neutral species, with its vibrations, and its single points in four functionals and with spin–orbit coupling, and its ions at that structure, its Hartree–Fock orbitals and its dipole in small fields, in PySCF, 3 runs (2 to 14 atoms): 21 to 470 s each on 4 vCPUs (AMD EPYC).", "ωB97X-D3(BJ) relaxations of a cation, with its vibrations, and its single points in four functionals and with spin–orbit coupling, in PySCF, 3 runs (2 to 14 atoms): 26 to 268 s each on 4 vCPUs (AMD EPYC, Intel Xeon).", "ωB97X-D3(BJ) relaxations of an anion, with its vibrations, and its single points in four functionals and with spin–orbit coupling, in PySCF (3 atoms): 444 s on 4 vCPUs (AMD EPYC).", "ωB97X-D3(BJ) relaxations of an anion, in PySCF, 2 runs (2 to 14 atoms): 14 to 157 s each on 4 vCPUs (AMD EPYC)."]}